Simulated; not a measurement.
{"reaction": "Rh(hfac)(C2H4)2 → Rh(hfac)(C2H4) + C2H4", "what": "Loss of C2H4 from bis(ethylene)(hexafluoroacetylacetonato)rhodium as a neutral molecule, in the gas", "ligands": {"hfac": "hexafluoroacetylacetonato", "C2H4": "ethylene"}, "about": "Each species is calculated as one uncharged molecule in vacuum, in its lowest form found, whatever its form in a real solid, liquid or vapour. Molecules are chosen to fill series, and some have never been made.", "series": ["Loss of C2H4 from Rh(C2H4)2Z as a neutral molecule, in the gas"], "method": {"program": "The DFT code, in Gaussian basis sets, with all electrons and scalar relativity (X2C).", "structures": "Shapes, conformers and spins were searched with the learned potential OrbMol-v2. The lowest few of each spin were then relaxed in PBE0-D3(BJ), which also gave the harmonic vibrations. That used x2c-TZVPPall on C and H, and the energies' basis on other atoms.", "energies": "Single points on those structures, each with a search for lower electronic states, in x2c-TZVPPall (quadruple zeta from K on) with added diffuse functions, and with no counterpoise correction. Open shells are unrestricted, and so is a singlet where that lowers it. Each species has the spin that is lowest in ωB97M-V, which is the main method. ωB97M(2) is a double hybrid. Its second-order term can fail badly for a partly filled d shell, above all in the first row.", "CCSD(T)": "On restricted Hartree–Fock orbitals, in x2c-TZVPPall, plus MP2's change on going to x2c-QZVPPall with added diffuse functions. Hf to Hg instead have cc-pwCVTZ-PP and cc-pwCVQZ-PP, with core potentials. The valence is correlated, with any shells just under it, and the rest is frozen. It isn't extrapolated to a complete basis.", "thermal_terms": "An ideal gas at 1 bar, of rigid rotors with PBE0-D3(BJ)'s unscaled harmonic vibrations. The entropy of modes under about 100 cm⁻¹ is damped by Grimme's formula. Only one conformer counts, so entropies and free energies of floppy molecules are rough. All the methods share these terms, and the spin–orbit shift.", "charges_and_bond_orders": "Intrinsic charges and spin populations come from the DFT code's own form of intrinsic atomic orbitals, and bond orders are Wiberg–Mayer indices in similar orbitals.", "spin_orbit_coupling": "Its shift is that of self-consistent two-component PBE0, in a triple-zeta basis with spin–orbit core potentials on heavy atoms. A light degenerate radical has its first-order lowering instead, and a free F, Cl or Br atom has its hydride's shift plus that lowering (an atom's from the DFT code's built-in PBE atom)."}, "check_against_measurements": "This reaction counts as unchecked, as the check had too few cases like it. On 25 measured binding enthalpies of neutral ligands (mostly CO on transition metals, and amines and ethers on group 13), ωB97M-V is off by a mean of 13 kJ/mol (12%), and misses the marks that were set beforehand.", "check_of_the_search": "Of 139 random reactions that were searched again, with 2.5 times the effort and other random starts, 0 of 263 species and 2 of 32 saddles came out over 4 kJ/mol lower. The largest fall in a barrier was 41 kJ/mol (13%). The reaction enthalpies moved by a mean of 0.1 kJ/mol (0.04%). That leaves out 1 whose repeat hadn't ended.", "products_less_reactants": {"enthalpy_at_298_K_kJ_per_mol": {"ωB97M-V": 167.5, "PBE0-D3(BJ)": 179.2, "r²SCAN-D4": 191.9, "ωB97M(2)": 191.5, "CCSD(T)": 188.1}, "agreement": "The 5 values agree on its sign. They span 24 kJ/mol, or 15% of ωB97M-V's.", "its_parts_kJ_per_mol": {"ωB97M-V electronic energy": 176.9, "spin–orbit shift": -0.8, "PBE0-D3(BJ) zero-point energy": -11.7, "heating to 298 K": 3.1}, "PBE0-D3(BJ)_entropy_at_298_K_J_per_mol_K": 179, "ωB97M-V_Gibbs_energy_at_1_bar_kJ_per_mol": {"298 K": 114, "500 K": 77, "700 K": 41}, "D3(BJ)_dispersion's_part_of_PBE0's_value_kJ_per_mol": 15.6}, "the_broken_bond_in_PBE0-D3(BJ)": {"ligand": "C2H4", "binds": "by 2 of its 2 possible donor atoms", "distances_Å": {"Rh–C": [2.105, 2.105]}, "sum_of_those_bonds'_orders": 1.09, "ligand's_intrinsic_charge_e": -0.05, "ligand's_Bader_charge_e": -0.01, "electronic_energy_to_part_the_unrelaxed_fragments_kJ_per_mol": 232, "their_relaxation_afterwards_kJ_per_mol": {"the rest": -12, "the ligand": -31}}, "ceilings_on_the_rate": {"method": "A rough ceiling, as no path was searched: the equilibrium constant, times the rate at which the two products would rejoin if every collision of hard spheres 5 Å across did so, and at most kT/h. A barrier to rejoining, a change of spin or the need to line up makes the real rate lower, perhaps by powers of ten. It's the forward rate alone, in the high-pressure limit, so a small molecule at a reactor's pressure can be far slower, and a surface far faster. The rates aren't checked against measurements, and an error of 10 kJ/mol changes one 8-fold at 300 °C. The methods share their entropies, whose error can be tenfold too, and isn't in the spread.", "200 °C": {"log10_of_the_rate_per_s": {"ωB97M-V": 0.8, "PBE0-D3(BJ)": -0.5, "r²SCAN-D4": -1.9, "ωB97M(2)": -1.8, "CCSD(T)": -1.5}, "spread_across_methods_in_powers_of_ten": 2.7, "in_ωB97M-V": {"set_by": "the products' parting", "ΔH_kJ_per_mol": 166, "log10_of_the_prefactor_of_exp(−ΔH/RT)_per_s": 19.1}}, "300 °C": {"log10_of_the_rate_per_s": {"ωB97M-V": 4.0, "PBE0-D3(BJ)": 2.9, "r²SCAN-D4": 1.8, "ωB97M(2)": 1.8, "CCSD(T)": 2.1}, "spread_across_methods_in_powers_of_ten": 2.2, "in_ωB97M-V": {"set_by": "the products' parting", "ΔH_kJ_per_mol": 165, "log10_of_the_prefactor_of_exp(−ΔH/RT)_per_s": 19.0}}, "400 °C": {"log10_of_the_rate_per_s": {"ωB97M-V": 6.2, "PBE0-D3(BJ)": 5.3, "r²SCAN-D4": 4.3, "ωB97M(2)": 4.4, "CCSD(T)": 4.6}, "spread_across_methods_in_powers_of_ten": 1.9, "in_ωB97M-V": {"set_by": "the products' parting", "ΔH_kJ_per_mol": 163, "log10_of_the_prefactor_of_exp(−ΔH/RT)_per_s": 18.9}}}, "species": [{"species": "Rh(hfac)(C2H4)2", "name": "bis(ethylene)(hexafluoroacetylacetonato)rhodium", "formula": "C9H9F6O2Rh", "spin": "singlet", "spins_tried": ["singlet", "triplet"], "starts_relaxed": {"by the learned potential": 38, "by DFT, until clearly higher": 5}, "in_PBE0-D3(BJ)": {"bonds_to_the_centre": [{"ligand": "hfac", "count": 1, "binds": "by 2 of its 2 possible donor atoms", "distances_Å": {"Rh–O": [2.052, 2.052]}, "sum_of_those_bonds'_orders": 0.64, "ligand's_intrinsic_charge_e": -0.58}, {"ligand": "C2H4", "count": 2, "binds": "by 2 of its 2 possible donor atoms", "distances_Å": {"Rh–C": [2.105, 2.105]}, "sum_of_those_bonds'_orders": 1.09, "ligand's_intrinsic_charge_e": -0.05}], "angles_degrees": {"C2H4–Rh–C2H4": [97], "C2H4–Rh–O": [86, 177], "O–Rh–O": [90]}, "centre's_charge_e": {"intrinsic": 0.68, "Bader": 0.7}, "dipole_moment_D": 2.38, "highest_filled_level_eV": -6.69, "orbital_gap_eV": 4.06, "zero_point_energy_kJ_per_mol": 466.1, "entropy_at_298_K_J_per_mol_K": 573, "strongest_harmonic_infrared_bands_[cm⁻¹,km/mol]": [[1198, 473], [1225, 170], [1239, 480], [1283, 443], [1688, 367]], "atoms_Å": "Rh 0.000 0.000 0.000; F 2.868 2.046 4.011; C 2.760 1.021 3.166; F 2.646 -0.094 3.889; F 3.894 0.945 2.468; C 1.563 1.155 2.212; O 1.467 0.188 1.422; C 0.752 2.281 2.322; C -0.356 2.503 1.511; C -1.175 3.785 1.728; F -2.435 3.475 2.035; F -1.190 4.511 0.610; F -0.692 4.550 2.707; O -0.814 1.789 0.589; H 0.995 3.016 3.071; C -1.864 -0.416 -0.884; C -1.061 0.250 -1.801; H -2.048 -1.479 -0.979; H -2.599 0.130 -0.303; H -1.164 1.321 -1.940; H -0.603 -0.281 -2.626; C 1.270 -1.385 -0.948; C 0.466 -2.053 -0.033; H 1.078 -1.459 -2.012; H 2.281 -1.098 -0.679; H 0.843 -2.289 0.956; H -0.367 -2.659 -0.367"}}, {"species": "Rh(hfac)(C2H4)", "name": "(ethylene)(hexafluoroacetylacetonato)rhodium", "formula": "C7H5F6O2Rh", "spin": "singlet", "spins_tried": ["singlet", "triplet"], "electronic_energies_of_other_low_spins_over_this_one_kJ_per_mol": {"triplet": {"ωB97M-V": 30.9, "PBE0-D3(BJ)": 29.1, "r²SCAN-D4": 32.7, "ωB97M(2)": 49.8}}, "starts_relaxed": {"by the learned potential": 98, "by DFT, until clearly higher": 7}, "in_PBE0-D3(BJ)": {"bonds_to_the_centre": [{"ligand": "hfac", "count": 1, "binds": "by 2 of its 2 possible donor atoms", "distances_Å": {"Rh–O": [1.944, 2.015]}, "sum_of_those_bonds'_orders": 0.93, "ligand's_intrinsic_charge_e": -0.51}, {"ligand": "C2H4", "count": 1, "binds": "by 2 of its 2 possible donor atoms", "distances_Å": {"Rh–C": [2.093, 2.093]}, "sum_of_those_bonds'_orders": 1.12, "ligand's_intrinsic_charge_e": -0.11}], "angles_degrees": {"C2H4–Rh–O": [91, 175], "O–Rh–O": [94]}, "centre's_charge_e": {"intrinsic": 0.62, "Bader": 0.71}, "dipole_moment_D": 2.14, "highest_filled_level_eV": -6.52, "orbital_gap_eV": 3.83, "zero_point_energy_kJ_per_mol": 320.3, "entropy_at_298_K_J_per_mol_K": 533, "strongest_harmonic_infrared_bands_[cm⁻¹,km/mol]": [[1199, 493], [1225, 190], [1239, 431], [1281, 452], [1649, 152]], "atoms_Å": "Rh 0.000 0.000 0.000; F -4.974 0.065 -1.590; C -3.815 0.722 -1.613; F -3.456 0.877 -2.887; F -4.020 1.932 -1.092; C -2.714 -0.009 -0.836; O -1.622 0.619 -0.874; C -3.015 -1.211 -0.209; C -2.081 -1.942 0.518; C -2.519 -3.259 1.171; F -2.342 -3.197 2.491; F -3.801 -3.544 0.943; F -1.786 -4.269 0.703; O -0.874 -1.665 0.725; H -4.018 -1.594 -0.292; C 0.815 1.927 -0.058; C 1.172 1.238 -1.214; H 1.524 2.036 0.758; H 0.013 2.656 -0.073; H 0.654 1.420 -2.149; H 2.163 0.803 -1.312"}}, {"species": "C2H4", "name": "ethylene", "formula": "C2H4", "smiles": "C=C", "spin": "singlet"}], "run_times": ["search over shapes, conformers and spins, with the learned potential OrbMol-v2, 3 runs (6 to 27 atoms): 14 to 313 s each on 4 vCPUs (AMD EPYC).", "PBE0-D3(BJ) relaxations and vibrations, in the DFT code, 2 runs (21 to 27 atoms): 807 to 1,948 s each on 16 vCPUs (AMD EPYC).", "single points in four functionals, with PBE0's charges and bond orders, in the DFT code, 3 runs (21 to 27 atoms): 345 to 545 s each on 16 vCPUs (AMD EPYC).", "PBE0-D3(BJ) relaxations and vibrations, in the DFT code (6 atoms): 10 s on 4 vCPUs (AMD EPYC).", "single points in four functionals, with PBE0's charges and bond orders, in the DFT code (6 atoms): 17 s on 4 vCPUs (AMD EPYC).", "PBE0 single points without and with spin–orbit coupling, in the DFT code (27 atoms): 23 s on 16 vCPUs (AMD EPYC).", "CCSD(T) in a triple-zeta basis, and MP2 in a quadruple-zeta one, in the DFT code, 2 runs (21 to 27 atoms): 53 to 101 s each on one H200.", "PBE0 single points without and with spin–orbit coupling, in the DFT code (21 atoms): 88 s on 8 vCPUs (AMD EPYC).", "PBE0 single points without and with spin–orbit coupling, in the DFT code (6 atoms): 3 s on 4 vCPUs (AMD EPYC).", "CCSD(T) in a triple-zeta basis, and MP2 in a quadruple-zeta one, in the DFT code (6 atoms): 5 s on 4 vCPUs (AMD EPYC).", "PBE0-D3(BJ) single points of the two unrelaxed fragments, in the DFT code (21 atoms): 114 s on 8 vCPUs (AMD EPYC)."]}